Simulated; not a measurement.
{"formula": "Co3Ge4", "space_group": "C2/m", "property": "surface energy and work function", "of": {"face": "(2 0 -1)", "termination": "Ge, with Ge at 1.19 Å and Co at 1.64 Å beneath it as cut"}, "method": {"name": "r²SCAN on a slab", "program": "dft", "known_error": "In our r²SCAN tests on four faces of Fe and Ni, work functions were 0.25 to 1.0 eV too low, and Fe's mean surface energy matched measurement; other magnets' are untested."}, "notes": ["The slab was started in the crystal's magnetic order, and no other was tried at the face.", "The surface stress is rough: in our test on one face of a metal, it went from 0.8 to 1.9 N/m with the mesh and the thickness.", "The moments are sizes, for each element's outermost atoms, however deep those lie. Each is within a sphere whose radius is about 0.4 of its atom's shortest bond, so a change in that bond at the face changes the value by that alone.", "The cut parts a slightly buckled plane of atoms, and a face that ends in the whole plane can have very different values.", "The cut breaks 16.6 Co–Ge (2.31 to 2.43 Å) and 12.5 Ge–Ge (2.52 to 2.76 Å) bonds per nm², for the two new faces together.", "The slab is bare and stoichiometric. A learned potential (PET-OMat) chose its cut and starting positions, from which r²SCAN relaxed it. A reconstruction may have been missed, and no other thickness was tried.", "The remaining notes are on the crystal's structure and ground state.", "r²SCAN puts the magnetic metals Cr, Fe and Co too low in energy beside many of their compounds, so one that has been made can seem unstable, most of all where that element is among its competing phases.", "r²SCAN can give a metal moments that are too large, or that the real one lacks, and can choose the wrong order."], "caution": "Some of these results are doubtful; see the notes after them.", "structure": {"cell": {"a": 11.309, "b": 3.709, "c": 4.831, "beta": 104.12}, "sites": [["Co", "2a", 0, 0, 0], ["Co", "4i", 0.2163, 0, 0.3504], ["Ge", "4i", 0.1748, 0, 0.8331], ["Ge", "4i", 0.4402, 0, 0.6892]], "relaxed_in": "r²SCAN", "starting_structure": "a calculated one from the Alexandria database", "slab": {"atoms": 28, "thickness_A": 16.4, "surface_cell": {"a": 3.71, "b": 6.74, "gamma": 106.0}}}, "values": {"surface_energy_J_per_m2": 1.37, "work_function_eV": 4.48, "tensile_surface_stress_averaged_over_directions_N_per_m": 1.0, "outer_atoms_move_out_from_slab_middle_A": {"Ge": -0.32}, "moment_within_spheres_of_topmost_atoms_μB": {"Co": 1.3}, "their_moment_within_spheres_in_the_crystal_μB": {"Co": 1.35}}, "ground_state": {"method": "r²SCAN", "program": "dft", "energy_above_hull_meV_per_atom": 76, "magnetic_order": "antiferromagnetic"}, "notes_on_the_results": {"notes": ["Relaxing moves Ge atoms by up to 1.0 Å, so the values are of a face that has rearranged, and may no longer end as it was cut."]}, "run_times": {"this_property": ["The learned potential PET-OMat, first guess at the structure, which DFT may not use (14 atoms): 8 s on 4 vCPUs (Intel Xeon).", "The learned potential PET-OMat, screening and relaxations of candidate slabs, 3 runs (at most 96 atoms): from 49 s (1 face) to 4.5 min (17 faces) on 16 vCPUs (AMD EPYC), summing to 8.1 min.", "r²SCAN relaxation in a fixed cell, 5 runs (spin-polarised, cell with vacuum): from 86 s (28 atoms, 40 k-points, 7 steps) to 18 min (56 atoms, 20 k-points, 12 steps) on 16 vCPUs (AMD EPYC), summing to 41 min.", "r²SCAN single point, 9 runs (spin-polarised): from 87 s (14 atoms, 1,080 k-points) to 6.2 min (56 atoms, 45 k-points, cell with vacuum) on 16 vCPUs (AMD EPYC), summing to 29 min.", "Together these used 21 vCPU-hours.", "These runs were for 5 cuts of its faces together."]}}